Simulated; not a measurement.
{"formula": "NiScAlO4", "space_group": "Imma", "property": "pair of antisites", "of": {"defect": "Ni and Sc on each other's sites", "charge": 0}, "method": {"name": "r²SCAN+U (U = 2.4 eV on Ni) supercell, relaxed in a fixed cell", "program": "dft", "known_error": "It wasn't checked against measurement; in our tests larger cells changed it by up to 0.52 eV, and may change it by more where the two atoms aren't neighbours or leave their sites."}, "notes": ["Two nearby atoms of unlike elements, from among Al, Ni and Sc, were exchanged in an antiferromagnetic supercell of 112 atoms that repeats every 11.7 Å, and all atoms were relaxed in the fixed cell.", "Only the neutral defect was calculated, though in a crystal with a gap a charged one may cost less.", "The remaining notes are on the crystal's structure and ground state.", "In our tests on oxides of divalent Mn or Ni, the gap in r²SCAN with a U was mostly too narrow, by up to 1.8 eV.", "r²SCAN+U can choose the wrong magnetic order, or give one to a crystal that really has none."], "caution": "Some of these results are doubtful; see the notes after them.", "values": {"energy_to_exchange_two_nearby_atoms_eV": 0.12}, "structure": {"cell": {"a": 5.846, "b": 6.02, "c": 8.288}, "sites": [["Ni", "4c", 0.25, 0.25, 0.25], ["Sc", "4a", 0, 0, 0], ["Al", "4e", 0, 0.25, 0.626], ["O", "8h", 0, 0.0015, 0.7474], ["O", "8i", 0.2487, 0.25, 0.999]], "relaxed_in": "r²SCAN+U (U = 2.4 eV on Ni)", "starting_structure": "a calculated one from the Alexandria database"}, "ground_state": {"method": "r²SCAN+U", "program": "dft", "energy_above_hull_meV_per_atom": 55, "magnetic_order": "antiferromagnetic"}, "notes_on_the_results": {"notes": ["The cheapest pair is Ni–Sc (2.95 Å), whose exchange takes 0.12 eV.", "The mean distance to the atoms that were nearest to each site goes from 2.10 to 2.10 Å with Sc on Ni's site (6 O) and from 2.09 to 2.09 Å with Ni on Sc's site (6 O).", "The exchanged atoms' moments: Ni +1.7 μB, against −1.7 on its own site. Each is counted in a sphere whose size follows the atom's shortest bond, so part of a change can come from that. It has a net moment of 4.00 μB. The crystal's gap in r²SCAN+U is 3.65 eV, and the swap leaves no level deep in it, and no free electrons or holes.", "With a U, electrons can settle in several states. Those beside the swap weren't fully searched, and no start moved an electron between atoms, so a lower state may have been missed.", "A learned potential (PET-OMat) gave DFT its first guesses, and found no other low minimum by pushing the atoms around this pair, leaving aside any in which it goes back. Also relaxed: Al–Sc (3.45 Å), 0.02 eV higher; Al–Ni (3.50 Å), 0.82 eV higher; Al–Ni (3.44 Å), 0.89 eV higher."]}, "run_times": {"this_property": ["The learned potential PET-OMat, relaxations of a supercell with an antisite pair (112 atoms, 4 defect positions): 72 s on 16 vCPUs (AMD EPYC).", "r²SCAN+U relaxation in a fixed cell, 6 runs (112 atoms, 8 k-points, spin-polarised): from 68 s (4 steps) to 3.1 min (5 steps) on 16 vCPUs, summing to 14 min.", "r²SCAN+U single point, 10 runs (spin-polarised): from 19 s (28 atoms, 64 k-points) to 3.1 min (112 atoms, 16 k-points) on 16 vCPUs, summing to 16 min.", "r²SCAN+U single point (28 atoms, 32 k-points, spin-polarised): 38 s on 4 vCPUs (Intel Xeon).", "Together these used 8.1 vCPU-hours.", "Its runs, timed or not, include those on the perfect crystal."]}}